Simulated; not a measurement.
{"formula": "NaCaMnO4", "space_group": "Cmcm", "property": "magnetic ordering temperature, exchange couplings and magnons", "method": {"name": "r²SCAN+U (U = 1.7 eV on Mn) fit to collinear orders' energies, with a classical Monte Carlo", "program": "The DFT code and UppASD 6.0.2", "known_error": "On oxides and fluorides with a U it was mostly too low, and came within a quarter of the measured ordering temperature for 7 of 9 in our first test but only 1 of 11 in a second, where it gave 0.1 to 2 times the measured one, and it was far too high for a ferromagnetic iodide."}, "notes": ["These values belong to the calculated collinear order, which may well not be the real one, and another order would have others.", "The couplings are from the energies of collinear orders, with the relaxed crystal held. 16 runs were made, in cells of up to 28 atoms. The k-meshes have 24 to 48 points.", "The model leaves out anisotropy, which can hold a collinear order against a small gain.", "The Curie–Weiss temperature is much rougher than an ordering temperature, and can have the wrong sign where couplings compete.", "A coupling's neighbours are the number of such pairs that an atom of its first site has, on average.", "With the same couplings, quantum spins S would have mean-field and Curie–Weiss temperatures (S + 1)/S times as large as these classical ones.", "With a U the couplings and magnons may still be too strong. Classical spins order too low, which can hide that in the temperature.", "The remaining notes are on the crystal's structure and ground state.", "In our tests on oxides, the gap in r²SCAN with a U missed measured ones by 0.5 eV on average, and was about as often too wide as too narrow.", "r²SCAN+U can choose the wrong magnetic order, or give one to a crystal that really has none."], "caution": "Some of these results are doubtful; see the notes after them.", "structure": {"cell": {"a": 5.791, "b": 9.189, "c": 7.15}, "sites": [["Na", "4c", 0, 0.3206, 0.25], ["Ca", "4a", 0, 0, 0], ["Mn", "4c", 0, 0.6478, 0.25], ["O", "8f", 0, 0.2477, 0.5599], ["O", "8g", 0.2393, 0.5374, 0.25]], "relaxed_in": "r²SCAN+U (U = 1.7 eV on Mn)", "starting_structure": "a calculated one from the Open Quantum Materials Database"}, "values": {"neel_temperature_K": null, "mean_field_temperature_K": null, "curie_weiss_temperature_K": -0.95, "model_keeps_the_order": false, "magnon_bandwidth_meV": null, "mean_spins_with_what_they_induce_μB": {"Mn": 2.0}, "chief_couplings": [{"pair": "Mn–Mn", "distance_Å": 4.49, "neighbours": 2, "spins": "opposed", "J_meV": -0.28}, {"pair": "Mn–Mn", "distance_Å": 4.97, "neighbours": 4, "spins": "opposed", "J_meV": -0.1}, {"pair": "Mn–Mn", "distance_Å": 5.43, "neighbours": 4, "spins": "parallel", "J_meV": 0.18}, {"pair": "Mn–Mn", "distance_Å": 5.79, "neighbours": 2, "spins": "parallel", "J_meV": -0.11}, {"pair": "Mn–Mn", "distance_Å": 7.33, "neighbours": 4, "spins": "opposed", "J_meV": 0.05}, {"pair": "Mn–Mn", "distance_Å": 8.98, "neighbours": 8, "spins": "parallel", "J_meV": 0.0}]}, "ground_state": {"method": "r²SCAN+U", "program": "dft", "energy_above_hull_meV_per_atom": 36, "magnetic_order": "antiferromagnetic"}, "notes_on_the_results": {"notes": ["They are fitted to E = −Σ J e·e over pairs of unit vectors, so a positive J favours parallel spins. There are 7 couplings, out to 9.0 Å, which take in those of longer bonds. Of the couplings, 1 is too small to tell from none, and taken as none. The fit has no separate term for 2 bonds within that reach, the shortest at 7.39 Å, so their couplings are either missing or taken in by others. The fit misses the energies by 0.00 meV per spin, where those energies span 1.1 meV per spin.", "All of one atom's couplings add up to: Mn +1.27 meV. In such a sum each counts as positive where it favours this order. In the model, parallel spins lie 0.76 meV per spin above this order, with the structure held.", "Cooled in UppASD, the model ends in a spiral or canted state, 0.04 meV per spin below this order. That gain is 5.8% of the cooled state's energy. In that state the Mn–Mn pairs at 5.43 Å that are parallel in this order have a mean cosine of +0.71, and the Mn–Mn pairs at 5.79 Å that are parallel in this order have a mean cosine of 0.00.", "In a classical Monte Carlo (UppASD) the cooled state orders at 3.2 K, against 5.1 K in mean field. Since that state isn't the collinear order that was calculated, neither of its temperatures is given as a value."]}, "run_times": {"this_property": ["r²SCAN+U single point, 9 runs (spin-polarised): from 15 s (14 atoms, 48 k-points) to 56 s (28 atoms, 24 k-points) on 4 vCPUs (Intel Xeon), summing to 5.1 min.", "r²SCAN+U single point, 7 runs (28 atoms, spin-polarised): from 9 s (24 k-points) to 33 s (36 k-points) on 16 vCPUs (Intel Xeon), summing to 1.8 min.", "UppASD, classical Heisenberg Monte Carlo temperature scan with the model's ground state (2 spins and 24 couplings per cell, supercells of some thousands of spins): 39 s on 16 vCPUs (AMD EPYC).", "Together these used 59 vCPU-minutes."]}}